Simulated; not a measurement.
{"formula": "Ca8Pd2Sb", "space_group": "C2/m", "property": "optical response and colour of a metal", "method": {"name": "r²SCAN", "program": "dft", "known_error": "In our tests on 21 metals, its reflectance near 633 nm missed the measured one by 4 percentage points in the median, but by 19 to 28 in copper, TiN and AuAl₂, and in an earlier test by 38 in VN."}, "notes": ["The spectrum is that of independent particles, without local fields or spin–orbit coupling. The free electrons' damping isn't calculated, but taken as 0.1 eV. The transitions between bands are smeared by 0.1 eV, and their lifetimes, which would smooth peaks and dips, are left out.", "A reflectance is a flat surface's at normal incidence, and the colour is that of its mirror reflection in daylight. They and ε are means over polarisations. The film is free-standing and has that mean ε, and the sunlight is AM1.5G. The sphere is far smaller than the wavelength, and a value for a range is a mean over photon energy.", "The lowest plasmon is taken as the first energy at which ε₁ rises through zero with an ε₂ under 2, or under 5 if that zero is sharp. The strongest peak of energy loss can lie far higher. Over 8 eV ε₁ often grazes zero, so the plasmon can be many eV wide, and another zero could have counted. Its energy hasn't been tested against measurement."], "structure": {"cell": {"a": 9.24, "b": 13.602, "c": 5.628, "beta": 104.05}, "sites": [["Ca", "4g", 0, 0.2411, 0], ["Ca", "4i", 0.3785, 0, 0.1972], ["Ca", "8j", 0.1988, 0.1339, 0.5867], ["Pd", "4h", 0, 0.3141, 0.5], ["Sb", "2a", 0, 0, 0]], "relaxed_in": "r²SCAN", "starting_structure": "a calculated one from the Alexandria database"}, "values": {"unscreened_plasma_energy_of_free_electrons_eV": 2.29, "least_unscreened_plasma_energy_over_polarisations_eV": 2.17, "polarisation_of_plasmon_and_onset": "in the direction in which the crystal conducts best", "lowest_plasmon_eV": 9.88, "interband_onset_eV": null, "reflectance_percent": {"450 nm": 38, "550 nm": 45, "633 nm": 58, "650 nm": 59}, "permittivity_at_633_nm": {"ε1": -5.5, "ε2": 8.6}, "interband_ε2": {"0.5 eV": 45, "0.75 eV": 42, "1 eV": 26, "1.25 eV": 24, "1.5 eV": 17, "2 eV": 8.1, "3 eV": 6.1, "5 eV": 4.0}, "plasmonic_quality_−ε1/ε2_at_633_nm": 0.64, "colour_CIELAB": {"L*": 74, "a*": 7, "b*": 10, "C*": 12}, "sunlight_absorbed_by_an_opaque_piece_percent": 45, "daylight_through_a_10_nm_film_percent": 50, "width_of_hyperbolic_range_eV": 0.0, "absorption_of_a_small_sphere_in_water_um2_per_um3": {"400 to 700 nm": 34, "700 to 1350 nm": 7.4}, "mean_interband_ε2_from_800_to_2500_nm": 30}, "ground_state": {"method": "r²SCAN", "program": "dft", "energy_above_hull_meV_per_atom": 105, "magnetic_order": "none"}, "notes_on_the_results": {"notes": ["The free electrons' plasma energy is 2.29 eV (2.4 at 10° from a, 2.3 nearly perpendicular to the ab plane and 2.2 along b). The plasmon is given for light polarised in the direction in which the crystal conducts best. That polarisation's ε₁ first rises through zero at 3.14 eV, but with an ε₂ of 4.7 that is too damped to count as a plasmon. With such a loss a zero counts only if its width is under a fifth of its energy, and this one's width is more than that energy. The lowest zero that is sharp, or has little loss, is the plasmon at 9.88 eV.", "For light polarised in the direction in which the crystal conducts best, the ε₂ of the transitions between bands is already over 1 at 0.3 eV, the lowest energy that is looked at, so no onset is given. A clear window, in which it stays under 1 just above the plasmon, is looked for only where the plasmon lies under 5 eV.", "At 633 nm, depending on the polarisation, the reflectance runs from 53 to 62%, a contrast of 9 points.", "The absorption of a small sphere of it in water has no strong, clear peak between 0.5 and 5 eV, but rises to 88 μm² per μm³ by 5 eV. The sphere's plasmon needs ε₁ near −3.5 and a small ε₂.", "From 2.73 eV to 3.72 eV, ε₁ is negative for one polarisation and positive for another, and that is the widest of several such stretches. But to count as hyperbolic it has to be larger in size than ε₂ in both, and no such range is 0.05 eV wide. Within that stretch it comes nearest at 3.44 eV, where ε is −1.6 + 5.5i nearly perpendicular to the ab plane and 0.85 + 5.2i at 6° from a.", "The remaining notes are on the crystal's structure and ground state.", "The crystal's relaxation began in space group Cm with 11 atoms in the primitive cell, and ended within 0.03 Å of the higher symmetry of space group C2/m."]}, "run_times": {"this_property": ["r²SCAN single point with independent-particle optics (11 atoms, 200 k-points, 100-point k-mesh for the optics, 210 bands, k·p interpolation between the k-points): 2.4 min on 16 vCPUs (Intel Xeon)."]}}